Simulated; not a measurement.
{"formula": "Ni6Pt5Cu", "space_group": "Immm", "property": "magnetic moments under pressure", "method": {"name": "r²SCAN, from cells of slightly less and more volume with the shape and atoms relaxed, at 0 K", "program": "dft", "known_error": "In our tests of r²SCAN on three strongly magnetic metals, the net moment's fall with pressure was within 12% of the measured one in two of them, but three times too small in YFe₂, and in 29 crystals whose d ln m/d ln V was 1 or more, another meta-GGA found no magnetic order in half, and typically differed by a factor of two in the rest."}, "notes": ["The values leave out spin–orbit coupling.", "The remaining notes are on the crystal's structure and ground state.", "r²SCAN can give a metal moments that are too large, or that the real one lacks, and can choose the wrong order."], "caution": "Some of these results are doubtful; see the notes after them.", "structure": {"cell": {"a": 3.768, "b": 7.224, "c": 11.288}, "sites": [["Ni", "4g", 0, 0.2503, 0], ["Ni", "8l", 0, 0.2488, 0.3349], ["Pt", "2b", 0, 0.5, 0.5], ["Pt", "4i", 0, 0, 0.169], ["Pt", "4j", 0.5, 0, 0.3401], ["Cu", "2c", 0.5, 0.5, 0]], "relaxed_in": "r²SCAN", "starting_structure": "a calculated one from the Alexandria database"}, "values": {"log_moment_slope_with_log_volume": 1.13, "hydrostatic_bulk_modulus_GPa": 224}, "ground_state": {"method": "r²SCAN", "program": "dft", "energy_above_hull_meV_per_atom": 27, "magnetic_order": "ferromagnetic"}, "notes_on_the_results": {"notes": ["With 2% less and more volume (steps of 0.02 in ln V), and the shape and atoms relaxed, in the same magnetic order, the pressure changes by +4.71 and −4.24 GPa, which is a bulk modulus of 224 GPa. Each 1% of volume changes a by 0.32%, b by 0.38% and c by 0.30%.", "The integral of the spin density's size, which is 0.67 μB per atom, changes by −2.32% when squeezed and by +2.20% when stretched, so d ln m/d ln V is 1.13. The net moment changes by −0.151 and +0.143 μB per formula unit.", "Its elastic constants didn't settle whether the structure is mechanically stable, and these results are for it with its symmetry kept."]}, "run_times": {"this_property": ["r²SCAN relaxation in a fixed cell, 6 runs (12 atoms, 675 k-points, spin-polarised): from 32 s to 58 s (both of those: 1 step) on 16 vCPUs, summing to 4.3 min."]}}